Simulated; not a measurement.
{"formula": "Cr2Mn4Ga3C3", "space_group": "C2/c", "property": "altermagnetism and spin splitting", "method": {"name": "r²SCAN", "program": "The DFT code and BoltzTraP2 26.3.1", "known_error": "Its classing of a given order agreed with a second analysis for all 137 antiferromagnets in our tests, and r²SCAN overstated the largest splitting by 40% in the one metal that we set against photoemission (Yang et al., arXiv:2405.12575)."}, "notes": ["The remaining notes are on the crystal's structure and ground state.", "r²SCAN can give a metal moments that are too large, or that the real one lacks, and can choose the wrong order."], "values": {"is_altermagnet": true, "largest_spin_moment_within_a_sphere_μB": 2.73, "wave_type": "d", "mean_splitting_in_the_top_1_eV_of_filled_states_eV": 0.043, "mean_splitting_in_the_bottom_1_eV_of_empty_states_eV": 0.036, "largest_splitting_in_those_filled_states_eV": 0.202, "largest_spin_polarisation_of_a_current_percent": 9, "is_clearly_below_other_sorts_of_order": null, "best_other_order_less_best_altermagnet_meV_per_magnetic_atom": 6.6}, "structure": {"cell": {"a": 8.794, "b": 5.076, "c": 12.958, "beta": 103.15}, "sites": [["Cr", "8f", 0.0567, 0.0845, 0.9168], ["Mn", "8f", 0.112, 0.4192, 0.0861], ["Mn", "8f", 0.2201, 0.4148, 0.4138], ["Ga", "4e", 0, 0.5824, 0.25], ["Ga", "8f", 0.1675, 0.0839, 0.2502], ["C", "4c", 0.25, 0.25, 0], ["C", "8f", 0.0824, 0.2473, 0.5]], "relaxed_in": "r²SCAN", "starting_structure": "a calculated one from the Open Quantum Materials Database"}, "ground_state": {"method": "r²SCAN", "program": "dft", "energy_above_hull_meV_per_atom": 0, "magnetic_order": "antiferromagnetic"}, "notes_on_the_results": {"notes": ["In the calculated order, spins are parallel out to 4.04 Å, and opposed in all of the Mn1–Mn2 pairs at 4.13 Å and in all of the Cr–Cr pairs at 4.21 Å. An element's sites are numbered as they come in the structure. The real crystal's pattern can be another.", "It is an altermagnet, of d-wave type. No translation or inversion takes one spin's atoms to the other's, but a twofold rotation does. So the two spins' bands are split, with a sign that changes across two surfaces through Γ. Of the orders that were searched, the best that isn't an altermagnet lies 13 meV per Cr or Mn atom higher. An order that alternates from cell to cell is no altermagnet. For each of the 5 distinct ways to double the cell, the one that is most like this order was also run, with no atom moved from this order's own relaxed structure. The lowest of those, which alternates across the (001) planes, lies 6.6 meV per Cr or Mn atom higher. The energy that is given for the best other order counts the lowest of the doubled cells too.", "The splittings leave out spin–orbit coupling, and are between each band and the same band of the other spin at its k-point. A mean splitting is over a mesh of 251 k-points that is skewed to keep off the planes where symmetry allows no splitting. The largest splitting found in the top 1 eV of the filled states is 0.20 eV, between −0.12 and +0.08 eV from the Fermi level, at a point near k = (0.63, 0.2, −0.5). Bands are paired in order of energy, which understates a splitting where they cross. By BoltzTraP2, at 300 K and with one relaxation time for both spins, a current is polarised by up to 9%, one way roughly along [2 3 0] and the other way roughly along [2 −3 0]. Here k is in the reciprocal axes of the conventional cell."]}, "run_times": {"this_property": ["r²SCAN single point with band energies (24 atoms, 300 k-points, bands at 125 k-points, spin-polarised): 2.6 min on 16 vCPUs (Intel Xeon).", "BoltzTraP2, band interpolation and Boltzmann transport for one spin (24 atoms, 9 bands, 368 irreducible k-points): 2 s on 16 vCPUs (AMD EPYC).", "r²SCAN single point, 6 runs (spin-polarised): from 39 s to 9.5 min (both of those: 48 atoms, 96 k-points) on 16 vCPUs, summing to 22 min.", "Together these used 6.5 vCPU-hours."]}}